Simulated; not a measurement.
{"guest": "P", "face": "IrSi(011)", "about": "P in place of Si, from the face inwards. That bears on whether it gathers at the face of a growing film of IrSi, or is buried in it. The face was cut from the crystal with a = 5.56, b = 3.29, c = 6.27 Å, with Si outermost.", "method": "Plane-wave PAW DFT in VASP 6.6.1, with its usual datasets at 450 eV. rev-vdW-DF2 made the structures, from the proposals of the learned potential PET-MAD. RPBE, BEEF-vdW and r²SCAN+rVV10 are single points on those, with all lengths scaled to each one's own lattice. The face is an ideal one, in a small cell with no other defect, and energies are electronic unless they say otherwise. The slab is Ir32Si32, 10.3 Å thick with its lowest 20 atoms held, in a cell of 0.79 nm² by 24.1 Å. Its k-mesh is 3×3 for structures and 4×4 shifted for energies, which are extrapolated from a Gaussian smearing of 0.2 eV, and have a dipole correction. The slab's runs have no spin, and each state was tested for a magnet from one start in rev-vdW-DF2. Against rev-vdW-DF2's, lengths are +0.6% in RPBE, +0.3% in BEEF-vdW, -0.5% in r²SCAN+rVV10. The guest is counted from PH3 less 3/2 H2, in the gas, and the atom that it replaces from solid Si, which needn't be in equilibrium with this compound.", "search": "One Si atom was replaced in each of 4 of its planes. At each site, PET-MAD relaxed 32 starts up to 1.5 Å off the site, and DFT the lowest one or two that stayed within 2.4 Å of it and left the other atoms on theirs. Any structure in which whole planes of the film had slid was set aside, even if lower, since these values are for the unfaulted film. The guest may be lower between the atoms, on top of the face, or where a neighbour has filled the site, none of which is sought here, and nor is any barrier.", "known_errors": ["Our check against measurements, mostly quoted ones, had only lone atoms in pure metals, with no halogen and only two on a lattice site. It added the interstitials' zero-point energies. For the deepest H's energy against the enthalpy of solution in the bulk, in 14 cases (H), rev-vdW-DF2 was off by a mean 0.11 eV (24% of their mean size), and by 21% in the changes between them, which met our mark. The first figure is 42% in RPBE, 52% in BEEF-vdW and 23% in r²SCAN+rVV10. For the face's state against the deepest, beside the enthalpy of segregation, in 15 cases (C, S, Si and H), rev-vdW-DF2 was off by a mean 0.29 eV (23% of their mean size), and by 56% in the changes between them, which missed our mark. The first figure is 25% in RPBE, 25% in BEEF-vdW and 30% in r²SCAN+rVV10. Those on a lattice site were off by 0.70 eV (50%) and 0.75 eV (79%), against measurements that we had marked beforehand as weak.", "In random samples, the differences between a case's states and tops moved by a mean 0.01 eV (1% of their mean size) and at most 0.10 eV, in 174 cases, with two more k-points each way in rev-vdW-DF2. Lone atoms' formation energies then moved by a mean 0.01 eV (1% of their mean size) and at most 0.14 eV, in 171 cases. The Bader charges' grid wasn't tested.", "Our DFT code, a second code with its own datasets, differed on the energies between states and tops by a mean 0.02 eV (1% of their mean size) and at most 0.14 eV, in 122 cases, and in r²SCAN+rVV10 by a mean 0.02 eV (1% of their mean size) and at most 0.15 eV, in 122 cases. It didn't repeat the formation energies.", "On lattice sites, a larger slab moved those differences in rev-vdW-DF2 by a mean 0.11 eV (13% of their mean size) and at most 0.53 eV, in 18 cases, and the formation energies by a mean 0.09 eV (5% of their mean size) and at most 0.59 eV, in 20 cases.", "Between the atoms, a larger slab moved those differences in rev-vdW-DF2 by a mean 0.08 eV (4% of their mean size) and at most 0.37 eV, in 9 cases, and the formation energies by a mean 0.05 eV (4% of their mean size) and at most 0.20 eV, in 9 cases.", "With three times the starts, on the same potential, 1 of 119 states and 1 of 15 tops were new or over 0.05 eV lower."], "sites": [{"site_under_the_outermost_atoms_Å": 0.0, "the_guest_lies": "in the site", "formation_energy_eV": {"rev-vdW-DF2": -0.38, "RPBE": 0.03, "BEEF-vdW": -0.26, "r²SCAN+rVV10": -0.24, "range": "0.41 eV, 180% of their mean size", "signs": "too near zero to tell"}, "energy_over_that_at_4.5_Å_eV": {"rev-vdW-DF2": -0.4, "RPBE": -0.46, "BEEF-vdW": -0.46, "r²SCAN+rVV10": -0.41, "range": "0.06 eV, 14% of their mean size", "signs": "agree"}, "in_rev-vdW-DF2": {"move_off_the_site_Å": 0.17, "height_over_the_clean_face's_outermost_atoms_Å": 0.14, "nearest_neighbours_Å": {"Ir": [2.37, 2.38, 2.43, 2.44], "Si": [2.64]}, "bader_charge_e": 0.06, "largest_move_of_a_film_atom_Å": 0.16, "it_and_its_neighbours_Å": "P 0.00 0.00 0.14; Ir 0.99 -1.95 -0.75; Ir -2.23 0.45 -0.55; Ir -0.11 2.26 -0.74; Ir 2.28 0.52 -0.55; Si -1.29 -1.58 -1.55"}}, {"site_under_the_outermost_atoms_Å": 1.5, "the_guest_lies": "in the site", "formation_energy_eV": {"rev-vdW-DF2": -0.1, "RPBE": 0.38, "BEEF-vdW": 0.08, "r²SCAN+rVV10": 0.05, "range": "0.48 eV, 315% of their mean size", "signs": "differ"}, "energy_over_that_at_4.5_Å_eV": {"rev-vdW-DF2": -0.11, "RPBE": -0.1, "BEEF-vdW": -0.12, "r²SCAN+rVV10": -0.12, "range": "0.02 eV, 18% of their mean size", "signs": "agree"}, "in_rev-vdW-DF2": {"move_off_the_site_Å": 0.15, "height_over_the_clean_face's_outermost_atoms_Å": -1.44, "nearest_neighbours_Å": {"Ir": [2.39, 2.4, 2.41, 2.41, 2.42, 2.68], "Si": [2.6]}, "bader_charge_e": 0.09, "largest_move_of_a_film_atom_Å": 0.15, "it_and_its_neighbours_Å": "P 0.00 0.00 -1.44; Ir -0.07 2.31 -0.80; Ir -0.34 -1.01 -3.59; Ir -2.20 0.44 -0.56; Ir 2.21 0.39 -0.56; Ir 0.91 -2.14 -0.76; Si -1.28 -1.66 0.10; Ir 0.99 1.45 -3.46"}}, {"site_under_the_outermost_atoms_Å": 2.7, "the_guest_lies": "in the site", "formation_energy_eV": {"rev-vdW-DF2": 0.12, "RPBE": 0.61, "BEEF-vdW": 0.33, "r²SCAN+rVV10": 0.29, "range": "0.49 eV, 145% of their mean size", "signs": "agree"}, "energy_over_that_at_4.5_Å_eV": {"rev-vdW-DF2": 0.11, "RPBE": 0.12, "BEEF-vdW": 0.12, "r²SCAN+rVV10": 0.12, "range": "0.01 eV, 9% of their mean size", "signs": "agree"}, "in_rev-vdW-DF2": {"move_off_the_site_Å": 0.17, "height_over_the_clean_face's_outermost_atoms_Å": -2.67, "nearest_neighbours_Å": {"Ir": [2.32, 2.37, 2.41, 2.42, 2.45, 2.49], "Si": [2.77]}, "bader_charge_e": 0.25, "largest_move_of_a_film_atom_Å": 0.24, "it_and_its_neighbours_Å": "P 0.00 0.00 -2.67; Ir 0.33 1.10 -0.65; Ir -0.96 2.04 -3.41; Ir 2.17 -0.39 -3.65; Ir 0.11 -2.29 -3.46; Ir -0.97 -1.37 -0.88; Ir -2.28 -0.44 -3.57; Si 1.23 1.68 -4.50"}}, {"site_under_the_outermost_atoms_Å": 4.5, "the_guest_lies": "in the site", "formation_energy_eV": {"rev-vdW-DF2": 0.01, "RPBE": 0.49, "BEEF-vdW": 0.2, "r²SCAN+rVV10": 0.17, "range": "0.48 eV, 221% of their mean size", "signs": "too near zero to tell"}, "in_rev-vdW-DF2": {"move_off_the_site_Å": 0.15, "height_over_the_clean_face's_outermost_atoms_Å": -4.46, "nearest_neighbours_Å": {"Ir": [2.36, 2.39, 2.41, 2.44, 2.54, 2.6], "Si": [2.8, 2.82]}, "bader_charge_e": 0.14, "largest_move_of_a_film_atom_Å": 0.21, "it_and_its_neighbours_Å": "P 0.00 0.00 -4.46; Ir -0.29 -1.01 -6.57; Ir 0.98 -2.02 -3.63; Ir -2.16 0.41 -3.47; Ir -0.10 2.31 -3.67; Ir 2.29 0.46 -3.46; Ir 1.06 1.44 -6.36; Si -1.26 -1.64 -2.56; Si -2.52 -0.62 -5.58"}}], "run_times": ["rev-vdW-DF2 single points on a crystal at several volumes in VASP, 2 runs (2 to 8 atoms): 395 to 931 s each on 16 vCPUs (AMD EPYC).", "RPBE single points on a crystal at several volumes in VASP, 2 runs (2 to 8 atoms): 23 to 225 s each on 16 vCPUs (AMD EPYC).", "BEEF-vdW single points on a crystal at several volumes in VASP, 2 runs (2 to 8 atoms): 395 to 875 s each on 16 vCPUs (AMD EPYC).", "r²SCAN+rVV10 single points on a crystal at several volumes in VASP, 2 runs (2 to 8 atoms): 367 to 589 s each on 16 vCPUs (AMD EPYC).", "a search with the learned potential PET-MAD, 5 runs (64 atoms): 42 to 83 s each on 16 vCPUs (AMD EPYC).", "rev-vdW-DF2 relaxation of a slab in VASP, with the learned potential PET-MAD choosing the steps, 6 runs (64 atoms): 686 to 1,729 s each on 16 vCPUs (AMD EPYC, Intel Xeon).", "rev-vdW-DF2 single point on a slab in VASP, with Bader's charges by critic2, 5 runs (64 atoms): 379 to 665 s each on 16 vCPUs (AMD EPYC, Intel Xeon).", "RPBE, BEEF-vdW and r²SCAN+rVV10 single points on a slab in VASP, 5 runs (64 atoms): 1,729 to 3,628 s each on 16 vCPUs (AMD EPYC).", "rev-vdW-DF2 test for spin in VASP, 5 runs (64 atoms): 755 to 1,515 s each on 16 vCPUs (AMD EPYC, Intel Xeon).", "rev-vdW-DF2 relaxation of a molecule, and its single points in four functionals, in VASP, 2 runs (2 to 4 atoms): 132 to 197 s each on 16 vCPUs (AMD EPYC)."]}